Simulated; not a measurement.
{"formula": "MgGeP", "space_group": "R-3m", "property": "plasma frequency and Fermi velocity", "method": {"name": "r²SCAN", "program": "The DFT code and BoltzTraP2 26.3.1", "known_error": "In our tests on 28 metals, its plasma frequencies missed the measured ones by 13% in the median and were mostly too high, most of all in the magnets Fe and FeSn, at 1.7 and 2.6 times the measured."}, "notes": ["BoltzTraP2 interpolated the bands from 438 irreducible k-points. The sums over the Fermi surface are at 300 K, without spin–orbit coupling. The plasma frequency is Drude's, unscreened. All electrons are taken to have one mean free path λ, which isn't calculated. Correlations that make electrons heavier are left out."], "caution": "Some of these results are doubtful; see the notes after them.", "values": {"plasma_frequency_eV": 0.87, "rms_fermi_velocity_1e5_m_per_s": 3.94, "resistivity_times_mean_free_path_1e-16_ohm_m2": 300, "lowest_plasma_frequency_eV": 0.49, "highest_plasma_frequency_eV": 1.01, "resistivity_times_mean_free_path_along_best_axis_1e-16_ohm_m2": 242, "resistivity_times_mean_free_path_along_worst_axis_1e-16_ohm_m2": 576}, "structure": {"cell": {"a": 4.255, "c": 25.859}, "sites": [["Mg", "6c", 0, 0, 0.1237], ["Ge", "6c", 0, 0, 0.3184], ["P", "6c", 0, 0, 0.2284]], "relaxed_in": "r²SCAN", "starting_structure": "a calculated one from the Alexandria database"}, "ground_state": {"method": "r²SCAN", "program": "dft", "energy_above_hull_meV_per_atom": 96, "magnetic_order": "none"}, "notes_on_the_results": {"notes": ["The plasma frequency is 1.01 eV in the ab plane and 0.49 along c, with a root mean square of 0.87. On their own k-mesh, these sums have 0.042 states per eV and atom at the Fermi level.", "The resistivity times λ is 242 × 10⁻¹⁶ Ω m² in the ab plane and 576 along c, with a harmonic mean of 300.", "In this method it has few carriers, whose number rests on a slight overlap of the bands, so these figures are only rough."]}, "run_times": {"this_property": ["r²SCAN single point with band energies, 2 runs (6 atoms, 392 k-points): 6 s (bands at 66 k-points) and 10 s (bands at 169 k-points) on 4 vCPUs (AMD EPYC).", "r²SCAN single point with band energies, 3 runs (6 atoms, 392 k-points): from 5 s (bands at 320 k-points) to 9 s (bands at 438 k-points) on 16 vCPUs (AMD EPYC), summing to 20 s.", "BoltzTraP2, band interpolation and Boltzmann transport, 3 runs (6 atoms, 2 bands): from 3 s (66 irreducible k-points) to 3 s (438 irreducible k-points) on 4 vCPUs (AMD EPYC), summing to 9 s.", "Together these used 7.0 vCPU-minutes."]}}